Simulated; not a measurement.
{"material": "amorphous SiO₂/largely crystalline HfO₂ with an oxide layer of 75% Sc and 25% Al", "family": "dipole layers between amorphous silica and largely crystalline hafnia", "design": {"dopant": "Sc", "codopant": "Al", "share": 25}, "added_cations_1e14_per_cm2": {"Al": 1.81, "Sc": 5.44}, "method": "Learned potentials made this structure. NEP89 quenched the two films, and PET-MAD relaxed them, and then, with every mass set to 25 u, melted the middle of the stack at 5000 K, held it at 3200 K for 4.5 ps, cooled it to 1400 K in 9 ps and then to 100 K, and relaxed it. r²SCAN at 500 eV (PAW, Γ point, dipole correction) then relaxed it for up to 12 steps, towards 0.12 eV/Å. Atoms tagged 0 stayed where the potentials put them, and those tagged 2 moved as one body. The undoped stacks' and crystalline oxides' values were calculated beforehand in the DFT code, with the same PAW files. A threshold shift is the vacuum step of a blank, which is the same stack with a layer of HfO₂, less this stack's.", "check_against_measurements": "This method missed its check: for six elements, differences between mean shifts were 0.32 V off, where 0.25 was allowed and predicting no change gives 0.44. That supports a large change's direction, and not its size. The other quantities are unchecked. Measured with Al alone, in other stacks: +40 mV for each 10¹⁴/cm² (Suarez-Segovia et al., IEEE Electron Device Letters), and +0.12 V for 0.56 nm of its oxide (Zheng et al., IEEE Transactions on Electron Devices, 2022). Measured with Sc alone, in other stacks: −0.05 V for a whole film of its oxide, with fixed charge taken out (Adachi et al., ECS Transactions 11(4), 157, 2007).", "limits": "There is no silicon channel, gate metal or fixed charge, and the layer was put at the interface by hand. The potentials have no explicit long-range electrostatics. PET-MAD's energies favour large dipoles more than r²SCAN's do, so it probably exaggerates differences between layers. The slab's free faces can set its gap. The melt's height is fixed by an assumed volume for each oxide, which the added thickness mostly repeats.", "note": "This is one small glass. Its step scatters from glass to glass by 0.6 to 1.2 V, depending on the layer, so only the mean of many is a prediction. A state's shares are as the DFT code divides it among the atoms, and another division would give other shares.", "zero_of_the_shifts": "The blank only adds HfO₂ to HfO₂, which should shift nothing, yet its vacuum step lies 0.26 ± 0.05 V from that of the stack with no layer, for an unknown cause. So the zero of these shifts is unsure by about that much, and those from the blank were mostly more negative than the measured ones. This layer's mean shift is negative from the blank and positive from the stack with no layer, so the calculation doesn't show which way it moves a threshold.", "threshold_shift_of_all_cells_V": {"mean": -0.063, "standard_error": 0.067, "cells": 127, "mean_from_the_stack_with_no_layer": 0.198}, "r2SCAN": {"vacuum_step_hafnia_less_silica_eV": -1.361, "slab_gap_eV": 4.078, "highest_filled_state_shares": {"Si": 0.0, "O": 0.94, "Hf": 0.04, "Sc": 0.02, "Al": 0.0}, "lowest_empty_state_shares": {"Si": 0.0, "O": 0.4, "Hf": 0.28, "Sc": 0.33, "Al": 0.0}, "threshold_shift_V": -0.492, "largest_force_left_eV_per_angstrom": 0.105, "dopants": {"Al": {"effective_coordination_number": 4.45, "oxygen_bond_angstrom": 1.819, "share_of_its_oxygens_on_Si": 0.44, "share_of_its_oxygens_on_Hf": 0.56}, "Sc": {"effective_coordination_number": 4.25, "oxygen_bond_angstrom": 2.04, "share_of_its_oxygens_on_Si": 0.32, "share_of_its_oxygens_on_Hf": 0.76}}, "Si_O_Si_bridges": 41, "oxygens_on_one_Si": 14, "O_O_bonds": 0}, "structure_from_the_learned_potentials": {"cell_angstrom": [10.5, 10.5, 29.0], "elements": "Si Si Si O O O O O Si O O O O O O O O O Si O Si O O O Si O O O O O Si O Si O O Si Si O Si Si Si O O O Si O O O Si O O Si O Si Si O O O O O O O O Si O O O Si Si O Si Si Hf O O Hf Hf O Hf O O O O O O Hf O Hf O Hf Hf O O Hf Hf O O O O Hf O O Hf O O O O Hf Hf Hf O Hf O O O O O Hf O O O O O Hf O Hf Hf O Hf O O O Hf O Hf O O O O O Hf O O O O O O Sc Sc O O O O Sc O O O Sc Al O O Al Sc Sc", "tags": "10100011001001011011010010101011010110001111011001101101000110010101100012212221222112122222121212221112112111221111212111212122111122222121112111111111111111111111", "positions_angstrom": [[4.625, 8.22, 11.668], [5.356, 6.507, 6.059], [5.617, 1.476, 9.38], [4.18, 5.397, 5.898], [1.628, 4.806, 5.826], [1.114, 8.47, 7.993], [4.721, 2.118, 10.557], [2.599, 5.398, 12.554], [8.049, 5.33, 6.27], [6.78, 2.412, 8.723], [3.203, 2.514, 12.55], [6.089, 2.103, 6.206], [2.906, 4.525, 8.122], [9.022, 1.955, 14.372], [0.042, 10.028, 6.194], [8.369, 3.246, 11.896], [5.078, 4.406, 12.97], [6.75, 5.894, 5.465], [2.943, 5.581, 9.328], [5.554, 9.394, 12.245], [1.043, 8.726, 6.4], [5.122, 8.091, 10.11], [2.514, 9.02, 5.841], [9.442, 9.755, 8.527], [0.616, 1.942, 9.64], [4.476, 9.098, 7.745], [3.118, 8.227, 12.19], [7.927, 3.803, 6.779], [2.797, 0.298, 11.203], [8.487, 1.21, 6.976], [9.311, 3.958, 10.856], [2.123, 2.485, 9.986], [0.017, 8.71, 9.15], [0.07, 4.456, 11.881], [3.513, 2.834, 6.185], [3.206, 1.881, 11.075], [6.896, 10.028, 11.49], [0.571, 7.324, 5.74], [4.574, 1.642, 6.558], [4.758, 7.742, 8.579], [7.669, 1.01, 14.086], [0.298, 0.937, 10.899], [6.388, 0.219, 10.081], [7.513, 0.607, 12.531], [0.358, 5.767, 6.179], [10.011, 3.077, 9.709], [0.885, 9.043, 10.445], [5.62, 6.753, 7.641], [9.351, 6.058, 8.705], [1.568, 5.704, 10.173], [8.765, 5.137, 9.883], [4.083, 9.208, 6.164], [4.082, 5.108, 10.423], [1.186, 5.618, 11.748], [9.804, 0.37, 7.398], [9.689, 7.393, 9.546], [4.896, 7.964, 5.439], [0.142, 5.61, 7.8], [4.504, 1.344, 8.163], [7.972, 8.864, 11.279], [5.065, 6.707, 12.28], [0.369, 1.413, 8.102], [4.37, 0.25, 5.74], [4.137, 5.314, 12.025], [9.456, 5.36, 5.444], [1.008, 9.705, 12.948], [3.315, 7.041, 8.745], [1.275, 10.248, 11.444], [0.594, 6.184, 15.548], [8.207, 6.273, 7.591], [3.06, 4.377, 6.498], [7.349, 2.369, 7.187], [6.637, 6.028, 13.63], [9.871, 5.29, 23.504], [6.374, 8.097, 23.56], [8.048, 5.774, 19.273], [1.124, 9.248, 23.129], [9.873, 0.04, 23.506], [8.121, 3.997, 23.133], [0.493, 10.149, 15.792], [1.123, 7.778, 21.738], [1.121, 5.254, 21.546], [2.871, 5.29, 23.5], [1.264, 7.653, 18.355], [6.123, 1.713, 14.498], [2.873, 1.414, 22.03], [3.859, 9.04, 18.971], [8.124, 9.247, 23.133], [6.369, 2.847, 23.561], [6.372, 1.411, 22.035], [1.122, 3.998, 23.128], [8.12, 2.526, 21.747], [1.411, 5.375, 16.837], [2.873, 6.664, 22.03], [7.667, 2.753, 18.701], [4.631, 0.003, 21.548], [9.887, 6.485, 19.902], [2.873, 8.1, 23.556], [4.628, 5.254, 21.548], [4.623, 3.998, 23.13], [0.943, 10.202, 18.612], [6.304, 6.756, 19.937], [4.693, 0.402, 19.325], [8.123, 7.777, 21.744], [9.657, 1.386, 19.869], [4.0, 3.901, 18.21], [8.121, 5.251, 21.55], [1.093, 5.678, 19.14], [0.995, 1.75, 19.094], [2.591, 3.654, 16.857], [4.625, 7.778, 21.742], [9.87, 1.412, 22.033], [6.275, 9.401, 19.449], [1.011, 2.154, 17.122], [7.908, 7.703, 14.055], [2.842, 1.187, 19.881], [8.122, 0.002, 21.55], [7.546, 7.894, 16.074], [6.372, 5.288, 23.507], [2.606, 2.324, 15.18], [6.774, 2.98, 16.984], [6.14, 8.951, 16.955], [1.121, 0.003, 21.546], [4.366, 2.812, 14.177], [9.876, 8.099, 23.556], [8.066, 10.193, 19.396], [4.626, 9.248, 23.131], [1.12, 2.527, 21.739], [0.117, 8.871, 17.221], [4.275, 4.187, 15.625], [7.667, 10.296, 15.169], [1.533, 3.744, 18.98], [6.374, 6.661, 22.034], [4.623, 2.528, 21.741], [9.872, 6.663, 22.032], [6.373, 0.038, 23.509], [2.874, 0.04, 23.499], [4.731, 0.957, 17.497], [2.87, 2.85, 23.554], [2.839, 6.352, 19.93], [4.686, 5.307, 19.403], [6.487, 1.409, 19.917], [9.873, 2.849, 23.558], [9.088, 4.126, 18.774], [10.448, 4.994, 14.675], [8.238, 5.797, 12.473], [8.832, 8.849, 18.096], [2.016, 8.935, 19.657], [6.413, 0.815, 16.511], [1.602, 7.237, 14.782], [0.55, 7.01, 12.316], [7.282, 4.522, 14.718], [6.506, 4.313, 19.307], [6.078, 4.917, 16.524], [4.871, 6.512, 17.87], [6.028, 6.695, 15.404], [7.608, 6.293, 17.397], [0.63, 1.427, 15.279], [1.703, 8.075, 13.245], [7.969, 0.878, 17.844], [9.95, 7.217, 16.181], [5.394, 8.146, 18.408], [8.958, 4.008, 13.684], [8.981, 7.589, 12.348]]}, "structure_after_r2SCAN": {"cell_angstrom": [10.5, 10.5, 29.0], "elements": "Si Si Si O O O O O Si O O O O O O O O O Si O Si O O O Si O O O O O Si O Si O O Si Si O Si Si Si O O O Si O O O Si O O Si O Si Si O O O O O O O O Si O O O Si Si O Si Si Hf O O Hf Hf O Hf O O O O O O Hf O Hf O Hf Hf O O Hf Hf O O O O Hf O O Hf O O O O Hf Hf Hf O Hf O O O O O Hf O O O O O Hf O Hf Hf O Hf O O O Hf O Hf O O O O O Hf O O O O O O Sc Sc O O O O Sc O O O Sc Al O O Al Sc Sc", "tags": "10100011001001011011010010101011010110001111011001101101000110010101100012212221222112122222121212221112112111221111212111212122111122222121112111111111111111111111", "positions_angstrom": [[4.664, 8.281, 11.63], [5.356, 6.507, 6.059], [5.578, 1.534, 9.394], [4.18, 5.397, 5.898], [1.628, 4.806, 5.826], [1.114, 8.47, 7.993], [4.658, 2.201, 10.539], [2.637, 5.413, 12.53], [8.049, 5.33, 6.27], [6.78, 2.412, 8.723], [3.18, 2.524, 12.613], [6.089, 2.103, 6.206], [2.906, 4.525, 8.122], [8.893, 2.313, 14.39], [0.042, 10.028, 6.194], [8.259, 3.487, 11.954], [5.077, 4.412, 12.919], [6.75, 5.894, 5.465], [2.949, 5.578, 9.321], [5.704, 9.33, 12.269], [1.043, 8.726, 6.4], [5.154, 8.145, 10.083], [2.514, 9.02, 5.841], [9.442, 9.755, 8.527], [0.575, 1.958, 9.647], [4.476, 9.098, 7.745], [3.176, 8.354, 12.175], [7.927, 3.803, 6.779], [2.763, 0.349, 11.219], [8.487, 1.21, 6.976], [9.285, 4.008, 10.885], [2.06, 2.537, 10.042], [0.017, 8.71, 9.15], [0.071, 4.491, 11.901], [3.513, 2.834, 6.185], [3.167, 1.939, 11.119], [6.944, 10.176, 11.517], [0.571, 7.324, 5.74], [4.574, 1.642, 6.558], [4.758, 7.742, 8.579], [7.592, 1.326, 14.089], [0.247, 0.926, 10.876], [6.314, 0.287, 10.135], [7.394, 0.834, 12.563], [0.358, 5.767, 6.179], [9.926, 3.041, 9.771], [0.913, 9.052, 10.416], [5.62, 6.753, 7.641], [9.351, 6.058, 8.705], [1.568, 5.68, 10.155], [8.762, 5.143, 9.865], [4.083, 9.208, 6.164], [4.107, 5.123, 10.392], [1.217, 5.626, 11.734], [9.804, 0.37, 7.398], [9.692, 7.396, 9.552], [4.896, 7.964, 5.439], [0.142, 5.61, 7.8], [4.504, 1.344, 8.163], [8.155, 9.173, 11.245], [5.058, 6.751, 12.207], [0.369, 1.413, 8.102], [4.37, 0.25, 5.74], [4.178, 5.33, 11.989], [9.456, 5.36, 5.444], [0.893, 9.67, 12.871], [3.315, 7.041, 8.745], [1.247, 10.272, 11.417], [0.444, 6.609, 15.555], [8.207, 6.273, 7.591], [3.06, 4.377, 6.498], [7.349, 2.369, 7.187], [6.77, 6.585, 13.47], [9.719, 5.997, 23.404], [6.223, 8.804, 23.46], [7.902, 6.404, 19.186], [0.973, 9.955, 23.029], [9.721, 0.747, 23.406], [7.97, 4.705, 23.033], [0.43, 10.667, 15.674], [0.971, 8.485, 21.638], [0.97, 5.961, 21.446], [2.72, 5.998, 23.4], [1.152, 8.148, 18.172], [6.062, 1.971, 14.566], [2.721, 2.122, 21.93], [3.829, 9.599, 18.881], [7.973, 9.954, 23.033], [6.218, 3.555, 23.461], [6.22, 2.118, 21.935], [0.971, 4.705, 23.028], [7.969, 3.234, 21.647], [1.226, 5.846, 16.858], [2.722, 7.372, 21.93], [7.402, 3.46, 18.521], [4.48, 0.711, 21.448], [9.735, 7.141, 19.798], [2.722, 8.808, 23.456], [4.476, 5.962, 21.448], [4.472, 4.705, 23.03], [0.896, 10.709, 18.538], [6.114, 7.496, 19.784], [4.577, 1.008, 19.238], [7.972, 8.484, 21.644], [9.523, 1.971, 19.769], [3.8, 4.489, 18.187], [7.97, 5.958, 21.45], [0.918, 6.22, 19.09], [0.89, 2.284, 19.058], [2.442, 4.168, 16.804], [4.474, 8.486, 21.642], [9.719, 2.119, 21.933], [6.211, 10.101, 19.318], [0.868, 2.688, 17.107], [8.092, 8.106, 13.95], [2.762, 1.852, 19.787], [7.97, 0.709, 21.45], [7.545, 8.449, 15.916], [6.22, 5.995, 23.407], [2.432, 2.8, 15.164], [6.562, 3.912, 16.905], [6.048, 9.423, 16.884], [0.97, 0.711, 21.446], [4.27, 3.103, 14.243], [9.724, 8.807, 23.456], [7.993, 10.927, 19.282], [4.475, 9.955, 23.031], [0.969, 3.234, 21.639], [0.022, 9.452, 17.139], [4.09, 4.655, 15.539], [7.66, 10.564, 15.14], [1.344, 4.289, 18.981], [6.222, 7.369, 21.934], [4.472, 3.236, 21.641], [9.72, 7.37, 21.932], [6.222, 0.745, 23.409], [2.722, 0.748, 23.399], [4.615, 1.528, 17.379], [2.719, 3.558, 23.454], [2.677, 7.036, 19.829], [4.526, 5.905, 19.309], [6.316, 2.095, 19.81], [9.722, 3.557, 23.458], [8.899, 4.771, 18.67], [10.298, 5.385, 14.728], [8.375, 6.167, 12.381], [8.742, 9.555, 17.993], [1.991, 9.336, 19.474], [6.229, 0.927, 16.465], [1.573, 7.491, 14.777], [0.662, 7.042, 12.279], [7.208, 5.09, 14.595], [6.344, 4.978, 19.398], [5.816, 5.663, 16.353], [4.768, 7.054, 17.731], [5.995, 7.36, 15.154], [7.467, 6.941, 17.318], [0.494, 1.978, 15.271], [1.758, 8.15, 13.193], [7.727, 1.558, 17.69], [9.853, 7.744, 16.113], [5.392, 8.666, 18.412], [8.844, 4.392, 13.677], [9.228, 7.935, 12.3]]}, "run_times": ["melt and quench of 2 cells with the learned potential PET-MAD, 64 runs (164 atoms): 2,057 to 5,938 s each on 4 vCPUs (AMD EPYC, Intel Xeon).", "r²SCAN relaxation, 128 runs (164 atoms): 103 to 852 s each on 16 vCPUs (AMD EPYC, Intel Xeon).", "HSE06 single point, 4 runs (164 atoms): 403 to 654 s each on 16 vCPUs (AMD EPYC)."]}